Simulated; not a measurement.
{"material": "amorphous Ga₆₆Zn₁₈In₈Sn₈ oxide", "family": "amorphous oxide semiconductors", "design": {"base": "Ga", "second": "Zn", "second_percent": 18, "third": "In", "third_percent": 8, "fourth": "Sn", "fourth_percent": 8}, "nominal_atomic_percent": {"Ga": 26.94, "In": 3.27, "O": 59.18, "Sn": 3.27, "Zn": 7.35}, "method": "One cell of this glass, which learned potentials quenched from the melt and DFT then relaxed. One cell's values scatter about the glass's. Springs kept the hot anions from pairing. So fast a quench leaves more disorder than a real glass has, and the composition may really crystallise or unmix. VASP then calculated the cells in r²SCAN+rVV10 at one k-point, without spin. A cell counts as relaxed if no force is over 0.15 eV/Å. A learned potential proposes how the ions follow a strain or a field, and directions in which it slides are pinned. That can leave one cell's modulus a fifth too high. The moduli are Voigt's averages, an upper bound. Neighbours are counted within 1.32 times the cation's usual distance to its three nearest anions, and their means are over the cations. The mean bond length averages each kind of bond's median. The formation energy is from the elements' crystals and molecules, whose runs had their own cutoff and k-meshes, with no correction. The electrons' responses are plain r²SCAN's. ε∞ is from our DFT code, by perturbation theory on a 3×3×3 mesh, with the cells as VASP had relaxed them. The ions' part of κ is VASP's, with Born charges from a finite field at one k-point. The spectrum is VASP's, of independent electrons on a 3×3×3 mesh, with the empty bands raised by HSE06's shift. Tauc's line is fitted where α is 30,000 to 200,000 per cm, and no gap is given where it ends well below the cells' lowest transitions. The index is at 633 nm, from our DFT code's ε∞, with that spectrum's dispersion.", "check_against_measurements": {"summary": "Against measurements on dense films and bulk glasses of oxides and oxynitrides, this method's mean error, and its root-mean-square error in a change, were: density 1% low and 5% (45 cases); Young's modulus 18% low and 21% (29 cases); index 1% high and 3% (34 cases); dielectric constant κ 3% low and 37% (76 cases); Tauc gap 13% low and 23% (31 cases, and 1 with no value). Over amorphous materials of all sorts, they were 1% high and 2% for 50 bond lengths, and 1% high and 13% for 53 coordination numbers. No formation energy or thermal conductivity was compared. Those cases had ε∞ from VASP's finite field at one k-point, so the index and κ with our DFT code's ε∞ haven't been compared with measurements.", "properties": {"density": {"bar": "met", "least_change_taken_as_resolved": "12%"}, "Young's modulus": {"bar": "missed, with an error in a change of 21% (23% among films), against a bar of 11% and 64% for predicting no change", "least_change_taken_as_resolved": "26%"}, "refractive index": {"bar": "missed, with an error in a change of 4.1% among films, against a bar of 3.5% and 19% for predicting no change", "least_change_taken_as_resolved": "7%"}, "dielectric constant κ": {"bar": "missed, with an error in a change of 37% (45% among films), against a bar of 15% and 90% for predicting no change", "least_change_taken_as_resolved": "57%"}, "mean bond length": {"bar": "missed, with an error in a change of 2.7% among films, against a bar of 2% and 22% for predicting no change", "least_change_taken_as_resolved": "4%"}, "mean coordination number": {"bar": "missed, with an error in a change of 13% (15% among films), against a bar of 10% and 69% for predicting no change", "least_change_taken_as_resolved": "17%"}}}, "atoms_in_the_cell": {"Ga": 27, "In": 3, "O": 59, "Sn": 3, "Zn": 8}, "density_g_per_cm3": 5.724, "youngs_modulus_gpa": 117.324, "mean_coordination": 4.756, "mean_bond_length_angstrom": 1.96, "formation_energy_ev_per_atom": -1.913, "static_dielectric_constant": 12.899, "refractive_index": 1.996, "bulk_modulus_gpa": 105.884, "shear_modulus_gpa": 44.599, "electronic_dielectric_constant": 3.85, "hse06_gap_between_levels_at_gamma_ev": 3.041, "failures": [], "structure_from_the_learned_potential": {"cubic_cell_side_angstrom": 10.59, "positions_angstrom": {"Ga": [[5.745, 0.171, 4.156], [9.075, 6.462, 3.368], [3.245, 9.307, 5.664], [6.403, 0.224, 0.858], [6.404, 5.843, 5.179], [9.189, 2.514, 7.267], [4.307, 6.218, 2.684], [6.227, 0.705, 7.134], [3.849, 9.455, 2.511], [1.719, 7.357, 3.791], [9.662, 0.197, 0.114], [1.93, 4.16, 7.114], [0.642, 5.459, 1.606], [6.963, 3.126, 9.26], [2.355, 4.214, 3.895], [7.562, 3.319, 4.323], [1.364, 0.518, 7.416], [7.875, 2.664, 1.369], [9.03, 0.585, 5.348], [8.455, 5.427, 0.386], [1.317, 0.172, 3.983], [2.008, 1.145, 1.033], [9.34, 8.924, 8.118], [1.371, 8.503, 0.783], [5.329, 7.879, 7.483], [6.616, 7.674, 2.214], [6.929, 8.411, 9.983]], "In": [[3.746, 9.424, 9.529], [3.691, 2.459, 8.942], [4.816, 3.033, 1.725]], "O": [[6.203, 9.412, 6.903], [10.222, 7.23, 7.397], [9.036, 9.464, 6.36], [5.733, 2.01, 8.354], [0.679, 9.471, 8.103], [10.191, 10.179, 4.148], [2.194, 7.785, 9.79], [7.807, 6.747, 5.963], [9.073, 2.301, 4.508], [7.512, 10.373, 4.273], [9.584, 6.316, 1.576], [5.258, 7.51, 9.29], [7.981, 7.633, 8.63], [3.02, 6.036, 3.969], [3.904, 3.343, 3.611], [4.591, 9.265, 4.409], [4.692, 7.915, 1.912], [1.81, 8.046, 5.7], [3.549, 8.668, 7.446], [7.841, 1.404, 6.637], [7.019, 4.238, 0.227], [3.402, 2.158, 0.426], [5.103, 6.431, 6.406], [5.121, 0.289, 2.369], [1.34, 4.64, 0.153], [0.793, 4.366, 3.013], [9.393, 3.672, 1.03], [8.54, 4.865, 3.967], [6.699, 2.787, 2.804], [10.457, 9.446, 1.144], [4.336, 4.508, 9.33], [8.814, 2.521, 9.094], [6.96, 4.693, 8.148], [2.759, 9.892, 0.849], [8.424, 0.841, 1.387], [2.2, 9.153, 3.37], [1.676, 7.029, 1.856], [6.26, 4.015, 5.412], [9.504, 4.243, 6.729], [4.305, 5.073, 1.296], [10.583, 6.963, 4.243], [6.303, 1.993, 0.375], [1.324, 3.044, 8.458], [8.041, 7.978, 3.423], [1.878, 1.375, 2.81], [9.512, 5.256, 9.439], [10.468, 1.31, 6.694], [5.21, 1.13, 5.6], [2.213, 5.795, 7.909], [6.005, 6.268, 3.43], [2.859, 0.573, 8.535], [3.679, 3.47, 6.969], [7.049, 6.77, 0.588], [2.179, 0.234, 5.684], [7.227, 9.181, 1.231], [5.712, 9.974, 9.908], [1.412, 3.898, 5.432], [8.645, 10.002, 9.43], [0.473, 1.449, 10.58]], "Sn": [[1.604, 7.66, 7.755], [8.626, 5.842, 7.668], [10.53, 3.412, 9.926]], "Zn": [[10.2, 3.945, 4.699], [5.541, 5.67, 10.395], [8.827, 9.772, 2.655], [2.762, 5.539, 9.835], [7.479, 8.666, 5.457], [4.583, 2.909, 5.352], [5.074, 4.818, 7.526], [10.332, 8.387, 5.475]]}}, "structure_relaxed_by_dft": {"cubic_cell_side_angstrom": 10.552, "positions_angstrom": {"Ga": [[5.726, 0.183, 4.121], [9.044, 6.433, 3.367], [3.273, 9.303, 5.665], [6.373, 0.251, 0.855], [6.372, 5.808, 5.137], [9.144, 2.511, 7.245], [4.246, 6.205, 2.65], [6.19, 0.691, 7.119], [3.83, 9.428, 2.493], [1.725, 7.331, 3.812], [9.612, 0.199, 0.114], [1.912, 4.141, 7.079], [0.66, 5.446, 1.589], [6.931, 3.109, 9.258], [2.347, 4.164, 3.875], [7.522, 3.274, 4.34], [1.357, 0.546, 7.419], [7.863, 2.683, 1.397], [9.0, 0.58, 5.323], [8.451, 5.434, 0.383], [1.318, 0.195, 3.986], [2.0, 1.146, 1.032], [9.303, 8.885, 8.08], [1.362, 8.464, 0.788], [5.324, 7.827, 7.478], [6.584, 7.645, 2.209], [6.946, 8.417, 9.953]], "In": [[3.747, 9.383, 9.506], [3.68, 2.456, 8.912], [4.802, 3.045, 1.699]], "O": [[6.182, 9.361, 6.874], [10.194, 7.206, 7.369], [8.976, 9.431, 6.333], [5.705, 2.008, 8.323], [0.671, 9.447, 8.109], [10.163, 10.114, 4.134], [2.182, 7.725, 9.763], [7.791, 6.697, 5.917], [9.058, 2.277, 4.454], [7.494, 10.356, 4.233], [9.577, 6.34, 1.568], [5.219, 7.484, 9.295], [7.921, 7.593, 8.558], [3.013, 5.993, 3.994], [3.907, 3.315, 3.578], [4.594, 9.207, 4.372], [4.664, 7.892, 1.876], [1.812, 8.044, 5.688], [3.544, 8.633, 7.439], [7.781, 1.431, 6.583], [7.008, 4.246, 0.275], [3.39, 2.161, 0.423], [5.079, 6.4, 6.374], [5.077, 0.323, 2.341], [1.356, 4.624, 0.129], [0.781, 4.348, 2.997], [9.395, 3.683, 1.035], [8.476, 4.823, 3.915], [6.649, 2.742, 2.817], [10.396, 9.398, 1.141], [4.356, 4.489, 9.283], [8.782, 2.493, 9.083], [6.956, 4.686, 8.151], [2.736, 9.864, 0.838], [8.396, 0.86, 1.383], [2.181, 9.139, 3.355], [1.716, 7.0, 1.869], [6.22, 3.981, 5.437], [9.474, 4.234, 6.683], [4.245, 5.07, 1.246], [10.549, 6.913, 4.258], [6.28, 2.018, 0.354], [1.309, 2.985, 8.408], [7.997, 7.945, 3.442], [1.835, 1.423, 2.806], [9.501, 5.24, 9.391], [10.406, 1.29, 6.671], [5.141, 1.085, 5.59], [2.203, 5.767, 7.879], [5.96, 6.218, 3.388], [2.872, 0.561, 8.522], [3.658, 3.44, 6.944], [7.055, 6.777, 0.575], [2.179, 0.257, 5.684], [7.193, 9.175, 1.266], [5.709, 9.964, 9.85], [1.402, 3.804, 5.402], [8.571, 9.923, 9.42], [0.469, 1.436, 10.525]], "Sn": [[1.608, 7.634, 7.727], [8.603, 5.825, 7.627], [10.508, 3.396, 9.886]], "Zn": [[10.162, 3.923, 4.653], [5.548, 5.672, 10.343], [8.797, 9.725, 2.645], [2.808, 5.562, 9.827], [7.43, 8.62, 5.417], [4.538, 2.869, 5.333], [5.084, 4.765, 7.469], [10.299, 8.383, 5.441]]}}, "run_times": ["r²SCAN response to a field in our DFT code, 4 runs (98 to 101 atoms): 25 to 32 s each on one H100."]}